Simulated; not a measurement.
{"material": "amorphous Sm₀.₇Si₀.₃O₁.₆₅ on 4H-SiC", "family": "amorphous insulators on GaN and silicon carbide", "design": {"channel": "4H-SiC", "host": "Sm", "guest": "Si", "share": 0.3, "nitrogen": 0}, "what": "one cell of amorphous Sm₀.₇Si₀.₃O₁.₆₅", "formula": "Sm26O61Si11", "method": "Quenched from the melt with the learned potential PET-MAD, which also gave the vibrations, and relaxed with its cell in r²SCAN (our DFT code). The gap with vibrations is from one snapshot, so its difference from the gap at rest is noisy. A gap is at Γ. It passes over one filled level for every 20 anions, and up to as many empty ones that are spread over fewer than ten atoms. The optical permittivity is from r²SCAN in VASP.", "check_against_measurements": {"summary": "Barriers for holes were compared with 18 photoemission values from three groups, mostly of simple oxides on GaN. A change of insulator within one group's values was 0.63 eV off, against 1.03 eV for predicting no change, but among the metal oxides alone it was hardly better than predicting no change. Barriers for electrons failed the same check (1.6 eV off, no better than no change), and oxynitrides, the interface's own dipole and the other properties are unchecked.", "properties": {"barrier for holes": {"bar": "missed, with an error in a change of 0.63 eV, where 0.5 was allowed and predicting no change gives 1.03", "least_change_taken_as_resolved": "0.65 eV"}}, "failed": {"barrier for electrons": "an error in a change of 1.63 eV, against a bar of 0.50 and 1.60 for predicting no change"}}, "known_limit": "Against 12 measured cases on GaN and SiC, ten of this method's conduction edges were within about 0.8 eV, as often high as low. MgO's was about 3 eV too low, and that of an oxide of Al and Ti 1.5 eV too high. So a change in the barrier for electrons between insulators was no better than predicting none. Where our DFT code holds a lanthanide's 4f shell in the core, it uses pslibrary's PAW files with an added f projector. That projector was set by agreement with VASP, so a repeat in VASP isn't wholly independent.", "caveats": ["The learned potential treated Sm as Y. DFT has Sm with its 4f shell in the core, so the edges leave out any 4f levels.", "By our own rule, a cell is partly crystallised if its cations' strongest Bragg peak is over half a perfect crystal's. Glassy ones have 0.15 to 0.4 of it, and some lie between.", "The hybrid's gaps of these glasses can miss those of real films by about 2 eV either way. Silica's is 9.9 eV against a measured 8.9 (Afanas'ev and Stesmans, 2000), and MgO's barriers on GaN are 2.3 eV for holes and 0.1 for electrons, against a measured 1.2 and 2.8 (Supardan and colleagues, 2019)."], "quench_ps": 13.8, "partly_crystallised": false, "density_g_cm3": 5.91, "optical_permittivity_zz": 3.472, "gap_ev": {"r2scan": 4.09, "hse06": 5.106, "dielectric_dependent_pbe0": 6.186, "dielectric_dependent_pbe0_with_vibrations": 6.065}, "cations": {"Si": {"anions_around": 4.0, "median_bond_angstrom": 1.628}, "Sm": {"anions_around": 6.808, "median_bond_angstrom": 2.397}}, "largest_force_left_ev_angstrom": 0.041, "structure_from_learned_potential": {"lattice_angstrom": [[11.127, 0.0, 0.0], [0.0, 11.127, 0.0], [0.0, 0.0, 11.127]], "sites_fractional": [["O", 0.8881, 0.0471, 0.0703], ["Si", 0.0843, 0.0378, 0.2956], ["Sm", 0.9039, 0.2478, 0.9939], ["Sm", 0.2339, 0.4073, 0.085], ["O", 0.514, 0.9266, 0.7663], ["O", 0.0697, 0.1328, 0.9195], ["Sm", 0.3432, 0.8954, 0.4047], ["Si", 0.9331, 0.6876, 0.0878], ["Si", 0.0346, 0.8704, 0.4914], ["Sm", 0.5505, 0.0227, 0.579], ["O", 0.6889, 0.2192, 0.9607], ["O", 0.5441, 0.1678, 0.733], ["Sm", 0.4586, 0.5534, 0.9342], ["Sm", 0.7131, 0.3867, 0.4274], ["O", 0.7565, 0.9821, 0.5379], ["O", 0.6709, 0.566, 0.9834], ["O", 0.2344, 0.8528, 0.9465], ["O", 0.2907, 0.2749, 0.5361], ["Sm", 0.7266, 0.7968, 0.4388], ["O", 0.2197, 0.3044, 0.8027], ["Sm", 0.6343, 0.0436, 0.898], ["Si", 0.9565, 0.3208, 0.6062], ["O", 0.0063, 0.4438, 0.5544], ["O", 0.6719, 0.7845, 0.6472], ["O", 0.6951, 0.1971, 0.3711], ["Sm", 0.0525, 0.9445, 0.9893], ["O", 0.5304, 0.4322, 0.7868], ["O", 0.0688, 0.7339, 0.0774], ["O", 0.2053, 0.0523, 0.3786], ["Sm", 0.1143, 0.68, 0.8757], ["O", 0.4731, 0.6846, 0.0918], ["O", 0.6585, 0.5984, 0.4633], ["Sm", 0.6497, 0.752, 0.0666], ["O", 0.8121, 0.2992, 0.5939], ["O", 0.6655, 0.96, 0.0884], ["O", 0.6874, 0.8345, 0.8783], ["Sm", 0.8603, 0.9128, 0.7079], ["O", 0.3974, 0.9408, 0.2142], ["O", 0.3872, 0.4996, 0.3943], ["O", 0.0512, 0.4022, 0.1885], ["Sm", 0.8542, 0.1098, 0.4277], ["Sm", 0.0881, 0.6261, 0.5784], ["O", 0.1585, 0.8014, 0.4705], ["O", 0.1361, 0.9918, 0.1684], ["O", 0.9865, 0.8429, 0.8405], ["Si", 0.2786, 0.5797, 0.3416], ["O", 0.8548, 0.8154, 0.1037], ["O", 0.1615, 0.5465, 0.4181], ["Si", 0.205, 0.1712, 0.8803], ["O", 0.9967, 0.939, 0.3648], ["O", 0.7829, 0.0761, 0.7852], ["Sm", 0.4149, 0.3064, 0.6881], ["O", 0.6702, 0.7391, 0.2555], ["O", 0.4348, 0.4055, 0.0492], ["O", 0.342, 0.9663, 0.5889], ["O", 0.8986, 0.624, 0.9563], ["O", 0.2672, 0.5899, 0.9666], ["O", 0.2835, 0.1917, 0.9993], ["Sm", 0.0992, 0.3453, 0.3764], ["O", 0.4618, 0.1072, 0.426], ["O", 0.4996, 0.6953, 0.7812], ["O", 0.7817, 0.9715, 0.284], ["O", 0.0205, 0.2159, 0.5253], ["O", 0.9936, 0.3014, 0.7468], ["Sm", 0.313, 0.1138, 0.1759], ["Sm", 0.2888, 0.7464, 0.1147], ["Sm", 0.4327, 0.301, 0.3793], ["Sm", 0.1966, 0.1075, 0.5778], ["O", 0.8207, 0.399, 0.8872], ["Si", 0.5963, 0.8042, 0.7691], ["Sm", 0.3116, 0.8776, 0.7628], ["O", 0.3441, 0.7123, 0.3304], ["Si", 0.8038, 0.9549, 0.1418], ["O", 0.8978, 0.5904, 0.1888], ["Si", 0.7867, 0.5399, 0.8949], ["O", 0.7599, 0.5742, 0.7567], ["Si", 0.9134, 0.4428, 0.2105], ["O", 0.2483, 0.5636, 0.201], ["O", 0.8197, 0.3642, 0.1313], ["Sm", 0.5341, 0.6095, 0.3022], ["O", 0.0086, 0.1604, 0.2927], ["O", 0.2532, 0.0792, 0.7782], ["O", 0.2, 0.7305, 0.7085], ["O", 0.2651, 0.292, 0.2612], ["O", 0.0299, 0.9751, 0.594], ["O", 0.5535, 0.3743, 0.5569], ["Sm", 0.6997, 0.2882, 0.7641], ["O", 0.9325, 0.7709, 0.532], ["O", 0.1012, 0.5176, 0.7586], ["O", 0.4982, 0.1863, 0.1891], ["Sm", 0.6039, 0.3299, 0.1066], ["Sm", 0.579, 0.0331, 0.2815], ["Si", 0.0931, 0.3865, 0.8151], ["O", 0.5883, 0.4227, 0.2803], ["O", 0.5471, 0.8816, 0.432], ["O", 0.0676, 0.3817, 0.9567], ["O", 0.8939, 0.4124, 0.3509], ["Sm", 0.6015, 0.5676, 0.6483]]}, "structure_after_r2scan": {"lattice_angstrom": [[11.324, -0.05, -0.157], [-0.05, 11.07, -0.095], [-0.157, -0.095, 11.645]], "sites_fractional": [["O", 0.8814, 0.0469, 0.0762], ["Si", 0.0872, 0.0292, 0.2997], ["Sm", 0.9179, 0.2598, 0.0241], ["Sm", 0.2344, 0.4056, 0.0749], ["O", 0.5274, 0.9435, 0.7844], ["O", 0.058, 0.1319, 0.9216], ["Sm", 0.3439, 0.9032, 0.4137], ["Si", 0.9341, 0.6866, 0.095], ["Si", 0.0363, 0.877, 0.492], ["Sm", 0.5643, 0.0155, 0.5897], ["O", 0.7066, 0.225, 0.9697], ["O", 0.572, 0.1824, 0.7205], ["Sm", 0.448, 0.555, 0.9257], ["Sm", 0.7253, 0.4082, 0.4213], ["O", 0.7587, 0.9867, 0.5305], ["O", 0.654, 0.5328, 0.9869], ["O", 0.2343, 0.8562, 0.9551], ["O", 0.2905, 0.2759, 0.5122], ["Sm", 0.7417, 0.7977, 0.4307], ["O", 0.1913, 0.2741, 0.7761], ["Sm", 0.6552, 0.0419, 0.9202], ["Si", 0.9454, 0.3409, 0.5944], ["O", 0.9428, 0.481, 0.5689], ["O", 0.6708, 0.8031, 0.6631], ["O", 0.6955, 0.2088, 0.3566], ["Sm", 0.0451, 0.9368, 0.9906], ["O", 0.4622, 0.4714, 0.7514], ["O", 0.0652, 0.7266, 0.0659], ["O", 0.1999, 0.0543, 0.388], ["Sm", 0.1132, 0.6658, 0.8723], ["O", 0.4738, 0.6845, 0.1021], ["O", 0.6613, 0.6102, 0.4658], ["Sm", 0.6584, 0.7331, 0.0685], ["O", 0.8134, 0.2812, 0.5722], ["O", 0.6704, 0.9489, 0.099], ["O", 0.6939, 0.8295, 0.8902], ["Sm", 0.8666, 0.9083, 0.7018], ["O", 0.3945, 0.9352, 0.2204], ["O", 0.3784, 0.4963, 0.3817], ["O", 0.0387, 0.3773, 0.1655], ["Sm", 0.8564, 0.1237, 0.427], ["Sm", 0.0894, 0.6264, 0.5772], ["O", 0.1611, 0.8118, 0.4899], ["O", 0.1347, 0.9821, 0.1771], ["O", 0.9855, 0.8306, 0.8367], ["Si", 0.2678, 0.5762, 0.3399], ["O", 0.8668, 0.8179, 0.1175], ["O", 0.1583, 0.5395, 0.4192], ["Si", 0.1879, 0.1592, 0.8711], ["O", 0.0026, 0.9275, 0.363], ["O", 0.7952, 0.0701, 0.7926], ["Sm", 0.43, 0.3075, 0.6589], ["O", 0.6858, 0.7295, 0.2529], ["O", 0.4305, 0.3986, 0.0357], ["O", 0.3527, 0.9749, 0.601], ["O", 0.8625, 0.629, 0.9802], ["O", 0.2637, 0.5906, 0.9768], ["O", 0.2757, 0.1892, 0.9785], ["Sm", 0.1229, 0.3274, 0.3638], ["O", 0.4757, 0.1016, 0.434], ["O", 0.4987, 0.7143, 0.7895], ["O", 0.7887, 0.9734, 0.2862], ["O", 0.033, 0.2514, 0.5247], ["O", 0.9698, 0.3136, 0.733], ["Sm", 0.315, 0.1046, 0.151], ["Sm", 0.285, 0.7498, 0.122], ["Sm", 0.4447, 0.2976, 0.3656], ["Sm", 0.1947, 0.1151, 0.5883], ["O", 0.8372, 0.4003, 0.9019], ["Si", 0.6014, 0.8161, 0.7832], ["Sm", 0.3207, 0.8744, 0.773], ["O", 0.3255, 0.713, 0.3346], ["Si", 0.8073, 0.953, 0.1509], ["O", 0.9241, 0.593, 0.1987], ["Si", 0.7729, 0.5278, 0.9087], ["O", 0.7356, 0.5583, 0.7775], ["Si", 0.9221, 0.4442, 0.2157], ["O", 0.2302, 0.5576, 0.2059], ["O", 0.8112, 0.3844, 0.1454], ["Sm", 0.5247, 0.63, 0.3109], ["O", 0.0115, 0.1517, 0.2949], ["O", 0.2243, 0.0535, 0.7826], ["O", 0.2048, 0.7253, 0.7178], ["O", 0.271, 0.2791, 0.2425], ["O", 0.0216, 0.9914, 0.5813], ["O", 0.5619, 0.3872, 0.5442], ["Sm", 0.7488, 0.2655, 0.7642], ["O", 0.9372, 0.7773, 0.533], ["O", 0.1146, 0.5028, 0.742], ["O", 0.4991, 0.1821, 0.1867], ["Sm", 0.6063, 0.3397, 0.1068], ["Sm", 0.5829, 0.0296, 0.2862], ["Si", 0.0866, 0.3765, 0.7994], ["O", 0.5854, 0.436, 0.2803], ["O", 0.5484, 0.8613, 0.4285], ["O", 0.0766, 0.3868, 0.9361], ["O", 0.9187, 0.41, 0.3488], ["Sm", 0.5915, 0.5777, 0.6466]]}, "run_times": ["r²SCAN and HSE06 on the channel's crystal in our DFT code (8 atoms): 8 s on 16 vCPUs (Intel Xeon).", "melt, quench and vibrations of the glass with PET-MAD, 6 runs (98 atoms): 965 to 2,039 s each on 4 vCPUs (AMD EPYC, Intel Xeon).", "r²SCAN relaxation of the glass in our DFT code, 6 runs (98 atoms): 148 to 1,023 s each on 16 vCPUs (Intel Xeon).", "levels of the glass in our DFT code, once with HSE06 and twice with dielectric-dependent PBE0, 6 runs (98 atoms): 251 to 638 s each on 16 vCPUs (Intel Xeon).", "melt and quench of the insulator on the channel with PET-MAD, 10 runs (278 atoms): 823 to 2,029 s each on 16 vCPUs (AMD EPYC, Intel Xeon).", "r²SCAN relaxation of the stack in our DFT code, 10 runs (374 atoms): 211 to 710 s each on 16 vCPUs (Intel Xeon)."]}